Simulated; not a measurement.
{"formula": "AgBi2Se3Cl", "space_group": "P2_1/m", "property": "point defect", "of": {"defect": "interstitial H"}, "method": {"name": "r²SCAN+rVV10 supercell at one k-point, searched from several starting structures in PBEsol, corrected for its size, and set against HSE06's band edges", "program": "VASP 6.6.1, with our DFT code for the band edges and the permittivity, and pydefect 0.10.1 for the correction", "known_error": "Hydrogen's levels were 0.07 eV from measured ones on average in eight semiconductors; formation energies were 0.5 eV off for Schottky and Frenkel pairs, nearly all in halides, and a like calculation of neutral oxygen vacancies was 0.8 eV off."}, "notes": ["Charges from +1 to −1 were calculated, in a supercell of 56 atoms whose images lie 11.5 Å apart. There, at one mean-value k-point, away from Γ, VASP relaxed eleven defect structures with PBEsol, and then, with r²SCAN+rVV10, the best at each charge that the defect held. A relaxation stops, often at its first step in the second functional, once it is predicted to gain under 4 meV more in the first or 8 meV in the second, and that gain is counted. One that runs out of steps may have up to 50 meV left. The size correction (after Kumagai and Oba) uses a static permittivity of 21 to 115 by axis.", "H₂ is taken as no richer than at 1000 K and 1 bar, and all else is at 0 K. Steam and hydrogen's other gaseous compounds are counted only as solids at 0 K, so in a crystal that hydrogen reduces easily the true formation energy is higher.", "Only its likeliest places were calculated, so a lower one may have been missed. Only the nearest neighbours are listed, so longer bonds may be left out.", "The remaining notes are on the crystal's structure and ground state.", "r²SCAN+rVV10 puts Cu's and Ag's filled d levels too high, so such a compound's gap is typically 0.6 to 1.1 eV too narrow, and can close.", "With spin–orbit coupling a gap in r²SCAN+rVV10 is usually too narrow, so it needn't be nearer the real one than the gap without."], "values": {"host_band_gap_eV": 1.1, "stable_charges": [1, -1], "transition_levels": [{"charges": "+1/-1", "above_valence_band_eV": 0.79, "below_conduction_band_eV": 0.31}], "formation_energy_with_fermi_level_at_valence_band_top_eV": {"+1": 0.78, "-1": 2.37}, "formation_energy_with_fermi_level_in_mid_gap_eV": 1.33, "growth_for_these_energies": {"favours_the_defect": "most", "chemical_potentials_from_elements_at_0_K_eV": {"H": -0.71}, "in_equilibrium_with": ["H₂ gas at 1000 K and 1 bar"]}}, "structure": {"cell": {"a": 8.025, "b": 4.105, "c": 11.145, "beta": 104.13}, "sites": [["Ag", "2e", 0.0488, 0.25, 0.4136], ["Bi", "2e", 0.1912, 0.25, 0.9329], ["Bi", "2e", 0.5334, 0.25, 0.3425], ["Se", "2e", 0.0458, 0.25, 0.151], ["Se", "2e", 0.2024, 0.25, 0.6649], ["Se", "2e", 0.69, 0.25, 0.5884], ["Cl", "2e", 0.5948, 0.25, 0.9021]], "relaxed_in": "r²SCAN+rVV10", "starting_structure": "a measured one from the Crystallography Open Database"}, "ground_state": {"method": "r²SCAN+rVV10", "program": "our DFT code", "energy_above_hull_meV_per_atom": 0, "magnetic_order": "none"}, "notes_on_the_results": {"notes": ["Aligned by the mean electrostatic potential, HSE06's valence-band top lies 0.28 eV below r²SCAN+rVV10's, and its conduction-band bottom 0.13 eV above r²SCAN+rVV10's, whose gap is 0.69 eV with the supercell's settings. These values leave out spin–orbit coupling, which narrows the ground state's gap by 0.23 eV. Unless it is said below, a deep level stays put while those edges move, so its depth changes by that edge's shift.", "The level (+1/−1) takes more than one electron at once (negative U), and there the charge 0 lies 0.31 eV higher by a hydrogen-like estimate.", "At a charge of +1, it has 1 Se at 1.52 Å. At a charge of −1, it has 2 Bi at 1.98 to 2.38 Å."]}, "run_times": {"this_property": ["Our DFT code, r²SCAN single point (14 atoms, 30 k-points): 15 s on 4 vCPUs (AMD EPYC).", "Our DFT code, r²SCAN single point (14 atoms, 120 k-points): 10 s on 16 vCPUs (AMD EPYC).", "Our DFT code, r²SCAN single point with band energies, 2 runs (14 atoms, 70 k-points): 16 s (bands at 79 k-points) and 20 s (bands at 134 k-points) on 16 vCPUs (AMD EPYC).", "Our DFT code, r²SCAN single point with band energies, 3 runs (14 atoms, 70 k-points): from 20 s (bands at 5 k-points) to 22 s (bands at 10 k-points) on 4 vCPUs (AMD EPYC), summing to 63 s.", "Our DFT code, HSE06 single point with band energies (14 atoms, 48 k-points, bands at 6 k-points): 5.1 min on 16 vCPUs (AMD EPYC).", "Our DFT code, HSE06 single point (14 atoms, 48 k-points): 3.6 min on 16 vCPUs (AMD EPYC).", "Our DFT code, r²SCAN single point with band energies (14 atoms, 70 k-points, bands at 4 k-points): 19 s on 4 vCPUs (AMD EPYC).", "Our DFT code, r²SCAN DFPT Γ-point phonons, permittivity and Born charges with their ground state (14 atoms, 70 k-points, 270-point k-mesh for the density and further k-points of its own for the field's response): 5.3 min on 16 vCPUs (AMD EPYC).", "Our DFT code, r²SCAN DFPT Γ-point phonons with their ground state (14 atoms, 240 k-points): 2.6 min on 16 vCPUs (AMD EPYC).", "pydefect, finite-size charge corrections, 11 runs: 2 to 4 s each on 4 vCPUs, summing to 32 s.", "Its runs, timed or not, include those on the perfect crystal, and any on an element, but not those behind its hull of competing phases."]}}